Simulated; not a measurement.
{"material": "amorphous Si₄₄Y₄₂La₁₄ oxynitride with 36% N", "family": "silicate, aluminate and oxynitride glasses", "design": {"Al": 0, "Mg": 0, "Sr": 0, "La": 14, "Y": 42, "Sc": 0, "Ta": 0, "Ti": 0, "nitrogen": 36}, "nominal_atomic_percent": {"Si": 17.9, "Y": 17.09, "La": 5.7, "O": 37.96, "N": 21.35}, "method": "A learned potential (a NEP fitted to r²SCAN) cooled 16 melts of about 402 atoms from 3832 K at 7 K/ps in LAMMPS. Anions were kept from pairing in the melts, and any percentage of N in the name is of the anions. The densities and neighbours are the potential's, at 300 K, over the 16 that stayed amorphous. The mean coordination counts the anions around a cation, which lie within 3.2 Å of La, 2.1 Å of Si and 3 Å of Y, or 0.1 Å more for nitrogen. The neighbours are counted in the same way. The rest are means over small cells, which the potential quenched faster. r²SCAN in the DFT code relaxed the atoms without spin, in a cell whose volume the potential had set, and HSE06 was run on the result. A gap lies between a cell's highest filled and lowest empty levels at Γ, so tail and defect states count. The formation energy is from the elements' crystals and O₂ and N₂ molecules, with no correction. The quench is many orders of magnitude faster than any real melt's, and the glass has no hydrogen or pores, so a deposited film may be denser or lighter. This composition may crystallise, unmix or lose nitrogen when it is really melted.", "check_against_measurements": {"summary": "This method's density was compared with 56 measurements on bulk silicate, aluminate and oxynitride glasses, of which 23 were new after the potential's last refit. It was 4% low on average and 11% low at worst, in the only glass with Ta, and a change between two glasses was off by 3.7% (root mean square). Only one glass had Ti, and every one with nitrogen also had Mg, Sr, Sc, Y or La. The number density is the same quantity over the known mean mass, so it has the same errors. No deposited film was compared, and nor was any gap, formation energy or coordination number.", "properties": {"density": {"bar": "met", "least_change_taken_as_resolved": "8%"}, "number density": {"bar": "met", "least_change_taken_as_resolved": "8%"}}}, "density_g_per_cm3": {"mean": 4.505, "standard_error": 0.01}, "atoms_per_nm3": {"mean": 72.934, "standard_error": 0.173}, "mean_coordination": {"mean": 5.485, "standard_error": 0.014}, "formation_energy_ev_per_atom": {"mean": -2.692, "standard_error": 0.012}, "r2scan_gap_ev": {"mean": 3.304, "standard_error": 0.078}, "hse06_gap_ev": {"mean": 4.183, "standard_error": 0.084}, "each_glass_density_g_per_cm3": [4.469, 4.46, 4.483, 4.564, 4.551, 4.519, 4.464, 4.523, 4.492, 4.499, 4.556, 4.504, 4.544, 4.439, 4.541, 4.478], "neighbours": {"La": {"O": {"number": 4.989, "distance_angstrom": 2.588}, "N": {"number": 2.317, "distance_angstrom": 2.711}}, "Si": {"O": {"number": 1.796, "distance_angstrom": 1.662}, "N": {"number": 2.203, "distance_angstrom": 1.726}}, "Y": {"O": {"number": 4.463, "distance_angstrom": 2.365}, "N": {"number": 1.972, "distance_angstrom": 2.479}}}, "small_cells": {"asked": 6, "relaxed": 6, "with_hse06": 6, "whose_relaxation_ended_early": 0, "with_crystalline_order": 0}, "run_times": ["a learned potential's quench at 7 K/ps in LAMMPS, 4 melts to a run, 4 runs (398 to 403 atoms): 3,595 to 3,731 s each on 4 vCPUs (AMD EPYC).", "a learned potential's quench of 6 small cells in LAMMPS (81 atoms): 271 s on 4 vCPUs (AMD EPYC).", "r²SCAN relaxation, 6 runs (79 to 81 atoms): 37 to 117 s each on 16 vCPUs (Intel Xeon).", "r²SCAN single point, 6 runs (79 to 81 atoms): 7 to 13 s each on 16 vCPUs (AMD EPYC, Intel Xeon).", "HSE06 single point, 6 runs (79 to 81 atoms): 31 to 40 s each on 16 vCPUs (Intel Xeon)."]}